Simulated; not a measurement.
{"formula": "CoPd2Cu", "space_group": "P4/mmm", "property": "band gap", "method": {"name": "HSE06, without phonons or spin–orbit coupling", "program": "dft", "known_error": "In our tests HSE06 closed several narrow gaps, of up to 0.3 eV, and an optical one of 0.75 eV. A zero can also be false where the real crystal has a lower symmetry."}, "notes": ["The remaining notes are on the crystal's structure and ground state.", "r²SCAN puts the magnetic metals Cr, Fe and Co too low in energy beside many of their compounds, so one that has been made can seem unstable, most of all where that element is among its competing phases.", "r²SCAN can give a metal moments that are too large, or that the real one lacks, and can choose the wrong order."], "values": {"band_gap_eV": 0.0}, "structure": {"cell": {"a": 2.712, "c": 7.18}, "sites": [["Co", "1a", 0, 0, 0], ["Pd", "2h", 0.5, 0.5, 0.2482], ["Cu", "1b", 0, 0, 0.5]], "relaxed_in": "r²SCAN", "starting_structure": "a calculated one from the Alexandria database"}, "ground_state": {"method": "r²SCAN", "program": "dft", "energy_above_hull_meV_per_atom": 44, "band_gap_eV": 0.0, "magnetic_order": "ferromagnetic"}, "notes_on_the_results": {"notes": ["Neither spin has a gap at the Fermi level in HSE06.", "The remaining notes are on the crystal's structure and ground state.", "Another structure of this formula, one built by analogy with a form of MnPd₂Cu, in space group Fm-3m, lies 28 meV per atom below the crystal."]}, "run_times": {"this_property": ["HSE06 single point with band energies (4 atoms, 288 k-points, bands at 10 k-points, spin-polarised): 20 s on 16 vCPUs (AMD EPYC).", "HSE06 single point (4 atoms, 288 k-points, spin-polarised): 50 s on 16 vCPUs (AMD EPYC).", "Together these used 19 vCPU-minutes."]}}